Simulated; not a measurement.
{"formula": "BaAuP", "space_group": "P2_13", "property": "electric field gradients and quadrupole couplings", "method": {"name": "r²SCAN+rVV10", "program": "dft", "known_error": "These runs use's own PAW data, which differ from the ground state's."}, "notes": ["The gradients are for atoms at rest. Vzz is the tensor's principal value of largest size. A coupling is the size of eQVzz/h, for the isotope's tabulated quadrupole moment Q (Stone, IAEA, INDC(NDS)-0833, 2021).", "Spin–orbit coupling is left out, which can move the gradients at and beside Au. In our tests it moved some heavy elements' by next to nothing, and Bi's in Bi₂Se₃ by over half.", "The remaining notes are on the crystal's structure and ground state.", "With spin–orbit coupling a gap in r²SCAN+rVV10 is usually too narrow, so it needn't be nearer the real one than the gap without."], "caution": "The crystal's structure or ground state is in some doubt; see the notes after the results.", "structure": {"cell": {"a": 6.736}, "sites": [["Ba", "4a", 0.0928, 0.0928, 0.0928], ["Au", "4a", 0.3966, 0.3966, 0.3966], ["P", "4a", 0.8138, 0.8138, 0.8138]], "relaxed_in": "r²SCAN+rVV10", "starting_structure": "a calculated one from the Alexandria database"}, "values": {"sites": {"Ba": {"Vzz_1e21_V_per_m2": 0.78, "asymmetry": 0.0, "isotope": "137Ba", "quadrupole_coupling_size_MHz": 4.44, "highest_NQR_line_MHz": 2.22}, "Au": {"Vzz_1e21_V_per_m2": 60.2, "asymmetry": 0.0, "Vzz_axis": "along ⟨111⟩", "isotope": "197Au", "quadrupole_coupling_size_MHz": 796, "highest_NQR_line_MHz": 398}, "P": {"Vzz_1e21_V_per_m2": -6.1, "asymmetry": 0.0}}}, "ground_state": {"method": "r²SCAN+rVV10", "program": "dft", "energy_above_hull_meV_per_atom": 59, "magnetic_order": "none"}, "notes_on_the_results": {"notes": ["Among the atoms of Au, Vzz lies along 4 different directions.", "By Löwdin's projections in the DFT code, Au's d orbitals hold 9.61 electrons, and dxy + dx²−y² − (dxz + dyz)/2 − dz² is −0.05, with z along the axis of Vzz. These counts move charge from anions to cations, so they compare only between sites with like neighbours, and to about 0.03 electron. A positive imbalance makes Vzz more positive, but uneven p orbitals, which aren't counted, often outweigh it.", "The gradient at Au is less sure than the known error says. Those of linear gold(I) were 11 to 38% too small, and those of square-planar gold(III) up to 1.9 mm/s off, most of all where the measured one is near zero.", "The remaining notes are on the crystal's structure and ground state.", "The crystal lies 59 meV per atom above another structure of this formula, one from the Materials Project in space group P6_3/mmc.", "At its size, the gap in r²SCAN+rVV10 is typically 20 to 40% too narrow, by our tests, and can be under half the real one."]}, "run_times": {"this_property": ["r²SCAN+rVV10 single point with electric field gradients (12 atoms, 128 k-points): 15 s on 4 vCPUs (Intel Xeon).", "r²SCAN+rVV10 single point (12 atoms, 128 k-points): 32 s on 4 vCPUs (Intel Xeon).", "Together these used 3.1 vCPU-minutes."]}}